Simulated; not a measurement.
{"formula": "MgRu2Ga2", "space_group": "P4/mbm", "property": "Bader charges", "method": {"name": "r²SCAN, with Bader's analysis of the density", "program": "our DFT code", "known_error": "In our tests on over 100 crystals, our DFT code's and VASP's mean charges of an element differed by 0.01 e in the median, and by about 0.3 e at most, in perchlorates, where our DFT code's match a calculation with all the electrons."}, "notes": ["A Bader charge is not an oxidation state: in a salt it's usually smaller, and in an alloy it also counts how the atoms share the space.", "Our own script averages the atoms' charges, and gives any maximum of the density on a bond between two like atoms of a non-metal or metalloid to those atoms.", "Electrons between the atoms, as in an electride, count as an atom's unless the density has a maximum there."], "values": {"mean_charges_e": {"Mg": 1.55, "Ru": -0.99, "Ga": 0.22}, "mean_basin_volumes_Å3": {"Mg": 6.1, "Ru": 20.3, "Ga": 14.1}}, "structure": {"cell": {"a": 6.88, "c": 3.17}, "sites": [["Mg", "2a", 0, 0, 0], ["Ru", "4g", 0.1479, 0.6479, 0], ["Ga", "4h", 0.3521, 0.8521, 0.5]], "relaxed_in": "r²SCAN", "starting_structure": "a calculated one from the Alexandria database"}, "ground_state": {"method": "r²SCAN", "program": "our DFT code", "energy_above_hull_meV_per_atom": 57, "magnetic_order": "none"}, "notes_on_the_results": {"notes": ["The remaining notes are on the crystal's structure and ground state.", "The crystal lies 57 meV per atom above another structure of this formula, one from OQMD in space group P4/mbm too but with its atoms arranged differently."]}, "run_times": {"this_property": ["Our DFT code, r²SCAN single point with Bader charges (10 atoms, 550 k-points): 33 s on 4 vCPUs (Intel Xeon)."]}}